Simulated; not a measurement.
{"fragment": "SiH", "formula": "SiH", "covered_by": "SiCl*, 7 in the cell, or 7.0 a nm²", "face": "Rh(111)", "about": "Part of a network of reactions for the thermal atomic layer deposition of Rh on itself. The slab was cut from the crystal at rev-vdW-DF2's lattice (a = 3.811 Å), and is 6.6 Å thick, with its lowest 50% of atoms held. In rev-vdW-DF2's tests of this slab with Cl, CO and an adatom, a finer k-mesh than the energies' moved an energy of adsorption by up to 0.01 eV (0.6%), a wider cell (where the site was the same) by 0.04 eV (2.1%), and more held layers by 0.06 eV (3.0%), where the percentages are of those energies' mean size. The clean slab has no moment in rev-vdW-DF2, but r²SCAN+rVV10 has a magnetic state that is 3 meV an atom lower, which isn't used.", "method": "Plane-wave PAW DFT in our DFT code. rev-vdW-DF2 made the structures and vibrations, from starts that learned potentials proposed, and r²SCAN+rVV10, optB88-vdW and RPBE are single points on those structures. optB88-vdW is close kin to rev-vdW-DF2, so their agreement shows little. RPBE has no dispersion, so it binds large fragments too weakly, to the slab and to each other. A star marks what is adsorbed. Energies are electronic, with no zero-point energy unless they say so. PET-MAD ran with D3 dispersion. The slab is Rh64, with its lowest 32 atoms held, in a cell of 1.01 nm² by 22.5 Å, with a dipole correction. Its k-mesh is 2×2 shifted for structures and 3×3 shifted for energies, which are extrapolated from a Gaussian smearing of 0.2 eV. Each energy had a search for lower electronic states. rev-vdW-DF2's also tested for a magnet, and the other methods have spin only where it found one. In a bond or a structure the slab's atoms are marked (s) and the layer's (l), and z is from the slab's highest atom under the layer alone. Atoms count as bonded within 1.22 times the sum of their covalent radii plus 0.1 Å, and hollows of different stacking aren't told apart. Wavenumbers are with the slab held still, so by the reduced mass the stretch of a bond to one of its atoms is too low, by up to about half where that atom is much the lighter. The layer is held still too, so the stretch of a heavy atom's bond to one of its light atoms can be several times too low. The layer's copies are spectators, and whatever the equation names is added to them. Every structure has that same count, which stay whole on the slab but are arranged anew, and its energy is taken against the layer alone, as its own search arranged it, which needn't be the lowest way. What is added can squeeze the spectators into the rest of a small cell, which can cost more than on a wide face at this coverage. Only a metal atom that is added, bare or in a complex, may bond to spectators, and not if one of its ligands is their like. Any other bond to one counts as another species, and so as another step. Whether such a layer would form, or last at a process's temperature, isn't tested here.", "the_layer_alone_in_rev-vdW-DF2": {"copies_by_their_bonds": {"Si to 3 Rh": 7}}, "known_errors": ["Against 9 binding energies of H, O and small molecules on Ru, Rh and Ir, derived from measurements, the mean absolute error was 0.33 eV (29% of the mean size) in rev-vdW-DF2, 0.49 (43%) in r²SCAN+rVV10, 0.33 (29%) in optB88-vdW and 0.29 (25%) in RPBE. In rev-vdW-DF2, all of them were too strong. RPBE's error is mostly that of NH₃ and two alkanes, which it binds too weakly or not at all. In rev-vdW-DF2, 7 differences between them of over 0.2 eV (0.61 on average) were 25% off, and 100% had the right sign. So rev-vdW-DF2 missed our pass mark (0.2 eV and 25%, with differences under 50% off and 85% right in sign). Trends between faces are barely tested. No measured case had a halogen, a precursor or a large ligand, or was on Mo or a compound.", "That check is of clean faces. Among spectators only two values were checked, water's binding among O on Ru and CO's barrier to burning among O on Rh (with 0.44 of a layer, against the measured 0.5), and the mean absolute error was 0.18 eV (20% of the mean size) in rev-vdW-DF2, 0.33 (37%) in r²SCAN+rVV10, 0.18 (21%) in optB88-vdW and 0.27 (30%) in RPBE. These are too few for a pass.", "A lower arrangement may exist. A fragment that is no step's reactant has seldom had such a start.", "Of 161 random states and tops on covered faces, a search twice as long from another seed found one lower by over 0.1 eV for 29 (18%), by 1.12 eV at most, and only a higher one for 25. It found one for 1 of the 2 that had none.", "In 14 random cases with no spin in the narrower cells, VASP's r²SCAN+rVV10 gave the saddles' heights over their two ends within 0.008 eV of this program's on average (1.0% of their mean size), and 0.04 eV at worst."], "search": "The learned potential PET-MAD relaxed 72 starts, and then 32 changes to the lowest. Some were set aside, as it bonded to a spectator (28 starts); it broke up (7 starts); a spectator broke up (4 starts). Another learned potential relaxed the lowest again. DFT relaxed 2 of the proposed structures.", "reaction": "SiH4(g) → SiH* + 1.5 H2(g)", "its_energy_eV": {"covered": {"rev-vdW-DF2": -1.82, "r²SCAN+rVV10": -2.06, "optB88-vdW": -1.62, "RPBE": -1.08, "range": "0.98 eV, 60% of their mean size (0.44 eV without RPBE)", "signs": "agree"}, "clean": {"rev-vdW-DF2": -1.85, "r²SCAN+rVV10": -2.01, "optB88-vdW": -1.73, "RPBE": -1.4}}, "rise_from_the_clean_face_eV": {"rev-vdW-DF2": 0.03, "r²SCAN+rVV10": -0.05, "optB88-vdW": 0.11, "RPBE": 0.31, "range": "0.36 eV, 288% of their mean size (0.16 eV without RPBE)", "signs": "differ"}, "in_rev-vdW-DF2": {"bonded": "Si to 3 Rh", "bonded_on_the_clean_face": "Si to 3 Rh", "bonds_to_the_slab_Å": {"Si1–Rh(s)": [2.28, 2.31, 2.31]}, "own_bonds_Å": {"Si1–H2": 1.5}, "bader_charge_e": 0.92, "bader_charges_e": {"Si1": 1.52, "H2": -0.6}, "work_function_eV": {"the_layer_alone": 5.13, "with_it": 4.96}, "wavenumbers_cm-1": "226 232 399 506 549 2118", "to_the_nearest_spectators_Å": ["Si1–Si(l) 3.19", "Si1–Si(l) 3.19", "Si1–Si(l) 3.89"], "structure_Å": "Si1 0.00 0.00 1.50; H2 0.00 -0.05 3.00; Rh(s) 0.01 -1.46 -0.25; Rh(s) -1.33 0.88 -0.16; Rh(s) 1.34 0.88 -0.16; Si(l) 2.65 1.78 1.49; Si(l) -2.64 1.78 1.49; Si(l) -2.66 -2.84 1.49"}, "run_times": ["a search for a fragment's layers with the learned potential PET-MAD (86 atoms): 1,353 s on 16 vCPUs (AMD EPYC).", "anneals by molecular dynamics, and relaxations with a learned potential, and not DFT (78 atoms): 137 s on one shared H100.", "relaxations with a learned potential, and not DFT, 2 runs (78 to 80 atoms): 1 s each on one shared H100.", "rev-vdW-DF2 relaxation of a slab in our DFT code, 7 runs (78 to 80 atoms): 43 to 110 s each on 16 vCPUs (AMD EPYC, Intel Xeon).", "rev-vdW-DF2 single point on a slab in our DFT code, with a search for lower electronic states, 4 runs (78 to 80 atoms): 22 to 416 s each on 16 vCPUs (AMD EPYC, Intel Xeon).", "a search for a fragment's poses with the learned potential PET-MAD (66 atoms): 64 s on 16 vCPUs (AMD EPYC).", "a search for a fragment's poses among spectators with the learned potential PET-MAD (80 atoms): 273 s on 16 vCPUs (AMD EPYC).", "r²SCAN+rVV10 single point on a slab in our DFT code, with a search for lower electronic states, 2 runs (78 to 80 atoms): 111 to 194 s each on 16 vCPUs (AMD EPYC).", "optB88-vdW single point on a slab in our DFT code, with a search for lower electronic states, 2 runs (78 to 80 atoms): 57 to 166 s each on 16 vCPUs (AMD EPYC, Intel Xeon).", "RPBE single point on a slab in our DFT code, with a search for lower electronic states, 2 runs (78 to 80 atoms): 38 to 47 s each on 16 vCPUs (AMD EPYC).", "rev-vdW-DF2 force constants of an adsorbate by finite differences in our DFT code (80 atoms): 205 s on 16 vCPUs (AMD EPYC)."]}